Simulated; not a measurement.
{"formula": "Zr2Pt2AlBi", "space_group": "I-42d", "property": "dielectric response", "method": {"name": "r²SCAN perturbation theory, at 0 K", "program": "dft", "known_error": "In our tests of r²SCAN on salts of Pb or Bi, without spin–orbit coupling, the static permittivity was typically 17% from the measured one and up to 68% (12 crystals), and the electronic permittivity was typically 26% too low where it was over 10 (6 crystals)."}, "notes": ["The indices and the reflectance, at normal incidence, hold well below the gap and above the vibrations, and the polarisability is by Clausius and Mossotti's relation. A single permittivity is a mean over directions, and the single index and the reflectance follow from the mean electronic permittivity. The principal indices are listed lowest first, and the birefringence is their spread.", "Tensors have x along a and y in the plane of a and b, and a Born tensor is that of the atom at its site's listed position, with a row for each direction of the field.", "The listed frequencies are harmonic, at Γ and transverse, with each degenerate set given once. Stability away from Γ wasn't calculated.", "The static permittivity is for a cell that keeps its shape, so it leaves out any part from a piezoelectric strain.", "The remaining notes are on the crystal's structure and ground state.", "In an intermetallic compound, boride, carbide or silicide of a transition metal, the gap in r²SCAN can be too wide as well as too narrow.", "With spin–orbit coupling a gap in r²SCAN is usually too narrow, so it needn't be nearer the real one than the gap without."], "caution": "Some of these results are doubtful; see the notes after them.", "structure": {"cell": {"a": 6.366, "c": 12.704}, "sites": [["Zr", "8c", 0, 0, 0.2454], ["Pt", "8d", 0.2289, 0.25, 0.125], ["Al", "4a", 0, 0, 0], ["Bi", "4b", 0, 0, 0.5]], "relaxed_in": "r²SCAN", "starting_structure": "a calculated one from the Open Quantum Materials Database"}, "values": {"static_permittivity": 21.9, "electronic_permittivity": 17.3, "ionic_permittivity": 4.55, "refractive_index": 4.16, "principal_refractive_indices": [4.156, 4.156, 4.175], "birefringence": 0.019, "reflectance_below_the_gap": 0.375, "electronic_polarisability_Å3_per_formula_unit": 26.0, "static_permittivity_tensor": [[21.7, 0, 0], [0, 21.7, 0], [0, 0, 22.2]], "electronic_permittivity_tensor": [[17.3, 0, 0], [0, 17.3, 0], [0, 0, 17.4]], "born_charges_e": [{"site": "Zr", "mean": 2.51, "tensor": [[2.84, 0.47, 0], [0.46, 2.19, 0], [0, 0, 2.5]]}, {"site": "Pt", "mean": -3.8, "tensor": [[-3.81, 0, 0], [0, -3.8, -0.4], [0, -0.67, -3.78]]}, {"site": "Al", "mean": 1.66, "tensor": [[1.74, 0.28, 0], [-0.28, 1.74, 0], [0, 0, 1.5]]}, {"site": "Bi", "mean": 0.91, "tensor": [[0.84, -0.29, 0], [0.29, 0.84, 0], [0, 0, 1.04]]}], "infrared_active_frequencies_cm-1": [82, 97, 103, 114, 117, 144, 153, 171, 190, 206, 215, 272, 279, 290], "permittivity_that_each_adds": [0.08, 0.26, 0.44, 0.0, 0.01, 0.02, 0.13, 1.5, 1.06, 0.45, 0.22, 0.13, 0.06, 0.2], "other_optical_frequencies_cm-1": [85, 112, 115, 132, 141, 178, 196, 199, 301], "highest_polar_longitudinal_frequency_cm-1": 293}, "ground_state": {"method": "r²SCAN", "program": "dft", "energy_above_hull_meV_per_atom": 0, "magnetic_order": "none"}, "notes_on_the_results": {"notes": ["The k-mesh may be coarse for the vibrations. It wasn't refined further, since a small error in their forces would change the static permittivity by under 4%.", "The least direct gap is only 1.10 eV in r²SCAN, whose gaps are usually too narrow, and spin–orbit coupling is left out, so the electronic permittivity and the figures that follow from it may be far off.", "Of the 4.55 that the ions add to the mean permittivity, 1.50 comes from the vibration at 171 cm⁻¹ (kinetic energy 48% Zr, 33% Pt and 13% Bi), 1.06 from that at 190 cm⁻¹ (58% Zr and 37% Pt) and 0.45 from that at 206 cm⁻¹ (78% Zr). The lowest vibration that adds 0.1 or more is at 97 cm⁻¹ (84% Pt and 12% Bi), and adds 0.26. The polar vibrations' mean frequency, weighted by what each adds and taken over inverse squares, is 159 cm⁻¹. That leaves out those under 97 cm⁻¹, which together add only 0.08.", "The lowest optical vibration's kinetic energy is 55% Bi, 33% Pt and 11% Zr, and the highest one's 83% Al and 16% Zr."]}, "run_times": {"this_property": ["r²SCAN DFPT Γ-point phonons, permittivity and Born charges with their ground state (12 atoms, 5×5×5 k-mesh, further k-points of its own for the field's response): 93 s on 16 vCPUs (AMD EPYC)."]}}